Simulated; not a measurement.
{"formula": "Ba2YSbO6", "space_group": "Fm-3m", "property": "point defect", "of": {"defect": "F on O's site"}, "method": {"name": "HSE06 supercell at one k-point, with the atoms held where r²SCAN left them after a search in PBEsol, and corrected for its size", "program": "VASP 6.6.1, with our DFT code for the band gap and the permittivities, and pydefect 0.10.1 for the correction", "known_error": "Twenty donors' levels were 0.13 eV from measured ones on average, but the eight deeper than 0.1 eV were 0.3 off and the worst 1.2."}, "notes": ["Charges from +1 to −1 were calculated, in a supercell of 60 atoms whose images lie 10.3 Å apart. There, at one mean-value k-point, away from Γ, VASP relaxed ten defect structures with PBEsol, and then, with r²SCAN, the best at each charge that the defect held. A relaxation stops, often at its first step in the second functional, once it is predicted to gain under 4 meV more in the first or 8 meV in the second, and that gain is counted. One that runs out of steps may have up to 50 meV left. The size correction (after Kumagai and Oba) uses a static permittivity of 22.", "VASP then ran HSE06 on three of the defect's structures and on the perfect cell, with the atoms held. Those are the states that were stable in r²SCAN or might become so, and the hybrid hasn't tested any other charge. The valence-band top is the perfect cell's highest level, moved by r²SCAN's step from its k-point to the true top, and the gap of 5.7 eV is HSE06's by our DFT code. These values leave out spin–orbit coupling, which hardly changes the ground state's gap.", "Only the nearest neighbours are listed, so longer bonds may be left out.", "The remaining notes are on the crystal's structure and ground state.", "The gap in r²SCAN is typically 20 to 30% too narrow, by our tests."], "caution": "Some of these results are doubtful; see the notes after them.", "structure": {"cell": {"a": 8.434}, "sites": [["Ba", "8c", 0.25, 0.25, 0.25], ["Y", "4a", 0, 0, 0], ["Sb", "4b", 0.5, 0.5, 0.5], ["O", "24e", 0.2639, 0, 0]], "relaxed_in": "r²SCAN", "starting_structure": "a calculated one from the Materials Project"}, "values": {"host_band_gap_eV": 5.72, "stable_charges": [1, -1], "transition_levels": [{"charges": "+1/-1", "above_valence_band_eV": 4.1, "below_conduction_band_eV": 1.63}]}, "ground_state": {"method": "r²SCAN", "program": "our DFT code", "energy_above_hull_meV_per_atom": 0, "magnetic_order": "none"}, "notes_on_the_results": {"notes": ["As the Fermi level rises through the gap, the defect's charge goes from +1 to −1. (+1/−1) lies 4.10 eV above the valence-band top and 1.63 eV below the conduction-band bottom. It takes more than one electron at once (negative U), and there the charge 0 lies 0.36 eV higher.", "Counting from the valence-band top, the study from r²SCAN's energies, in the same gap, has (+1/−1) at 4.16 eV.", "At a charge of +1, it has 1 Sb at 2.15 Å, 1 Y at 2.28 Å and 3 Ba at 2.94 to 3.11 Å, where O had 1 Sb at 1.99 Å, 1 Y at 2.23 Å and 3 Ba at 2.98 Å. At a charge of −1, it has 1 Y at 2.13 Å, 2 Ba at 2.54 Å and 1 O at 2.58 Å, where O had 1 Sb at 1.99 Å and 1 Y at 2.23 Å (of which 1 Sb is now 2.65 Å away), and lies 1.1 Å off the site.", "HSE06 often makes so wide a gap too narrow, by a few tenths of an eV or, in the widest, by over 2 eV, so levels may lie further from one edge or both than is given, and one just inside the true gap may be missed."]}, "run_times": {"this_property": ["Our DFT code, HSE06 single point with band energies (10 atoms, 4×4×4 k-mesh, bands at 1 k-point): 16 s on 16 vCPUs (AMD EPYC).", "Our DFT code, r²SCAN single point with band energies (10 atoms, 5×5×5 k-mesh, bands at 4 k-points): 8 s on 4 vCPUs (Intel Xeon).", "Our DFT code, r²SCAN DFPT Γ-point phonons, permittivity and Born charges with their ground state (10 atoms, 4×4×4 k-mesh, further k-points of its own for the field's response): 40 s on 4 vCPUs (AMD EPYC).", "pydefect, finite-size charge corrections, 11 runs: 2 to 3 s each on 4 vCPUs, summing to 25 s.", "Its runs, timed or not, include those on the perfect crystal, and the semilocal search for the defect's structures."]}}